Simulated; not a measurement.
{"formula": "Lu5Ga3", "space_group": "P6_3/mcm", "property": "relaxed structure and formation energy", "method": {"name": "r²SCAN", "program": "dft", "known_error": "On alloys and other crystals with few anions or none in our tests, it missed measured formation enthalpies by 0.05 eV per atom and volumes by 1.5% on average. Its competing phases and elements may have used any of our builds. Put on one zero, their energies agreed within 0.13 meV per atom in nine of ten, but about one magnetic run in fifty ended in another state."}, "notes": ["A learned potential took the relaxation's first steps, and DFT finished it. No distortion of lower symmetry was looked for, except any that an order of spins or orbitals brings, so the crystal may be unstable against one.", "The hull is built from a list of measured and predicted phases of these elements, in the same method. Most of those were relaxed by a learned potential and then loosely by DFT, which in a few left the potential's cell as it was.", "The states at the Fermi level are averaged over about 0.1 eV.", "A label such as Lu1 counts that element's sites, in the structure's order.", "The formation energy is relative to hcp Lu (ferromagnetic in r²SCAN, unlike the real metal; the moments lower that metal by about 25 meV per Lu atom) and α-Ga.", "A real form can lie above another if it is made at high pressure or temperature. DFT can also misrank two forms, as r²SCAN puts rutile above anatase, and hcp Co above bcc."], "structure": {"cell": {"a": 8.385, "c": 6.261}, "sites": [["Lu", "4d", "1/3", "2/3", 0], ["Lu", "6g", 0.2441, 0, 0.25], ["Ga", "6g", 0.6009, 0, 0.25]], "relaxed_in": "r²SCAN", "before_relaxation": {"source": "a calculated one from the Materials Project", "space_group": "P6_3/mcm", "cell": {"a": 8.374, "c": 6.27}, "sites": [["Lu", "4d", "1/3", "2/3", 0], ["Lu", "6g", 0.2435, 0, 0.25], ["Ga", "6g", 0.6003, 0, 0.25]]}}, "values": {"formation_energy_eV_per_atom": -0.547, "energy_above_hull_meV_per_atom": 22, "cohesive_energy_eV_per_atom": 4.32, "band_gap_eV": 0.0, "states_at_fermi_level_per_eV_per_atom": 1.1, "unenhanced_sommerfeld_coefficient_mJ_per_K2_per_mol_of_atoms": 2.59, "density_g_per_cm3": 9.44, "volume_Å3_per_atom": 23.83, "magnetic_order": "none", "dimensions_of_bonding": 3, "is_polar": false, "nearest_neighbours_Å": {"Lu–Ga": 2.92}, "neighbours": {"Lu1": "6 Ga at 3.00 Å and 8 Lu (2 at 3.13 and 6 at 3.59 Å)", "Lu2": "5 Ga (2 at 2.92, 1 at 2.99 and 2 at 3.39 Å) and 10 Lu (2 at 3.54, 4 at 3.59 and 4 at 3.74 Å)", "Ga": "9 Lu (7 at 2.92 to 3.00 and 2 at 3.39 Å)"}, "shortest_distances_of_other_pairs_Å": {"Ga–Ga": 3.56}, "lowest_mixture_of_other_formulas": [{"formula": "Lu3Ga2", "space_group": "I4/mcm", "share_of_atoms": 0.938, "formation_energy_eV_per_atom": -0.607, "structure_is_from": "the Materials Project"}, {"formula": "Lu", "share_of_atoms": 0.062}], "energy_above_that_mixture_meV_per_atom": 22}, "notes_on_the_results": {"notes": ["Another structure of this formula, one built by analogy with a form of Ho₅Ga₃, in space group P4/ncc, lies 15 meV per atom below the crystal. That structure has a formation energy of −0.562 eV per atom and 23.5 Å³ per atom, and is listed with 32 atoms in its primitive cell. On its own mesh of k-points, that structure's gap is zero in r²SCAN.", "The relaxed crystal is itself among the listed phases, one from the Materials Project, and the Materials Project or the COD lists a sample in its space group.", "No lower state came from starting with parallel or opposed spins."]}, "run_times": {"relaxation_and_ground_state": ["r²SCAN single point, 4 runs (16 atoms): from 16 s (150 k-points, light settings) to 63 s (36 k-points, spin-polarised) on 4 vCPUs (AMD EPYC), summing to 2.2 min.", "r²SCAN single point, 13 runs (spin-polarised, light settings): from 14 s (16 atoms, 150 k-points) to 1.7 min (32 atoms, 75 k-points) on 16 vCPUs (AMD EPYC), summing to 9.9 min.", "r²SCAN relaxation (16 atoms, 150 k-points, 5 steps): 14 s on 16 vCPUs (AMD EPYC).", "r²SCAN single point with band energies (16 atoms, 175 k-points, bands at 78 k-points): 16 s on 16 vCPUs (AMD EPYC).", "Together these used 2.9 vCPU-hours."]}}